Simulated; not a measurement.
{"formula": "La2MgMoO6", "space_group": "P-1", "property": "orbital make-up of the electronic states", "method": {"name": "r²SCAN+U (U = 2.7 eV on Mo), with Löwdin's projections of the states", "program": "our DFT code", "known_error": "In our tests on eleven compounds of Cr to Ni, VASP's U, which acts on other orbitals than our DFT code's, gave the d states 1 to 9 points more of the valence edge, in one made the lowest empty state another band's, and moved the d states' centre up by up to 0.4 eV and the anion's p down by up to 0.6 in the five where those were compared, while another choice of orbitals often changes a share by 10 to 60% of itself."}, "notes": ["Our DFT code projects the states on free atoms' orbitals, made orthogonal by Löwdin's method, and our own script averages over energy, so counts and shares are approximate.", "A shell's centre is the mean energy of the middle 80% of its filled states, over all its element's atoms, and its marks are the means around their 10% and 90% points. Its count includes its share of the bonds, so a formally empty shell has one too.", "What a shell has below the lowest energy that is counted, as in the 2s bands of N, O and F, is left out, so its count can be short.", "Energies are from the valence-band top, and states are counted down to −12 eV. A shell may have gaps between its marks, so its centre is a mean and needn't be a level. Weight in a distant band can pull a mark far out, and the centre too.", "The U lowers the filled states of the shell that it acts on and raises the empty ones, so these figures depend on its size.", "The shares of the highest filled and the lowest empty state are means over any states that are degenerate with them. Those within 0.3 eV can differ, since a flatter band nearby can outweigh that state.", "The rest of the states lies in shells that aren't named, such as most elements' outer s, or in no orbital, as between the atoms. Most metals' empty p shells aren't projected on, so their neighbours' counts and shares take in part of that weight.", "The d shell of La is wide enough to take in part of the neighbours' states, so its weight in the filled states can be too high.", "The f shell of La is empty in the free atom, so its count is mixed in from other states, and its weight in the filled states depends much on the projection.", "r²SCAN puts the empty f levels of La too low, so their share of the lowest empty states can be too high.", "The remaining notes are on the crystal's structure and ground state.", "The gap in r²SCAN+U may be too narrow, but a U on Mo or W can also open a gap in a crystal that is really a metal.", "r²SCAN+U can choose the wrong magnetic order, or give one to a crystal that really has none.", "With a U, an order of the d orbitals can distort a crystal far more than it really does."], "caution": "The crystal's structure or ground state is in some doubt; see the notes after the results.", "structure": {"cell": {"a": 5.598, "b": 5.604, "c": 5.607, "alpha": 119.79, "beta": 118.8, "gamma": 90.17}, "sites": [["La", "2i", 0.2357, 0.7377, 0.4898], ["Mg", "1a", 0, 0, 0], ["Mo", "1e", 0.5, 0.5, 0], ["O", "2i", 0.1912, 0.3008, 0.9862], ["O", "2i", 0.1987, 0.3063, 0.4966], ["O", "2i", 0.3488, 0.8392, 0.0887]], "relaxed_in": "r²SCAN+U (U = 2.7 eV on Mo)", "starting_structure": "a calculated one from the Materials Project"}, "values": {"filled_shells": {"La 5d": {"electrons_per_atom": 1.2, "centre_eV": -3.94, "lower_mark_eV": -5.5, "upper_mark_eV": -2.1}, "La 4f": {"electrons_per_atom": 0.2, "centre_eV": -3.03, "lower_mark_eV": -4.8, "upper_mark_eV": -1.5}, "Mo 4d": {"electrons_per_atom": 3.7, "centre_eV": -3.75, "lower_mark_eV": -5.8, "upper_mark_eV": -0.1}, "O 2p": {"electrons_per_atom": 4.9, "centre_eV": -3.45, "lower_mark_eV": -5.4, "upper_mark_eV": -2.0}}, "shares_within_0.3_eV_of_the_valence_band_top_percent": {"Mo 4d": 50, "O 2p": 40, "La 5d": 5, "La 4f": 2, "the rest": 3}, "shares_within_0.3_eV_of_the_conduction_band_bottom_percent": {"Mo 4d": 67, "O 2p": 21, "La 5d": 5, "La 4f": 3, "the rest": 3}, "shares_of_the_highest_filled_state_percent": {"Mo 4d": 48, "O 2p": 44, "La 5d": 3, "La 4f": 2, "the rest": 3}, "shares_of_the_lowest_empty_state_percent": {"Mo 4d": 70, "O 2p": 17, "La 5d": 7, "La 4f": 3, "the rest": 3}}, "ground_state": {"method": "r²SCAN+U", "program": "our DFT code", "energy_above_hull_meV_per_atom": 0, "magnetic_order": "antiferromagnetic"}, "notes_on_the_results": {"notes": ["The remaining notes are on the crystal's structure and ground state.", "The crystal's relaxation began in space group R-3 with 10 atoms in the primitive cell, and didn't keep that symmetry.", "Learned potentials relaxed some other structures of this formula and put them higher, and DFT didn't calculate them, so one may still be lower.", "The electrons with a U may settle in several states, and this is the lowest that a search found in this cell."]}, "run_times": {"this_property": ["Our DFT code, r²SCAN+U single point with density of states (20 atoms, 75 k-points, 700-point k-mesh for the density of states, spin-polarised): 2.6 min on 16 vCPUs (AMD EPYC)."]}}